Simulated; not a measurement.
{"formula": "SrTa2O6", "space_group": "Pnma", "property": "core-level binding energy in X-ray photoemission", "of": {"line": "Ta 4f7/2"}, "method": {"name": "HSE06 without the valence electrons' spin–orbit coupling, with a core electron taken out of one atom in a supercell of 72 atoms, and the valence electrons relaxed (ΔSCF)", "program": "dft", "known_error": "In our tests without moments, this calculation in HSE06 put 15 measured lines of elements past Ti too low by 0.4 to 2.8 eV, so only differences between one element's crystals should be set against measurements."}, "notes": ["The hole leaves the supercell charged. The DFT code adds 0.46 eV for its periodic images, with the electrons' permittivity of 4.1 to 4.9 that it gives in r²SCAN.", "Counted from the valence band's top, an energy tells as much of that top as of the atom's charge, and a spectrum that is counted from the Fermi level would lie higher.", "By the DFT code's own estimate, its PAW data for the atom with the hole could move these energies by up to 0.25 eV.", "The energies are the calculation's own, with no measured line to set their scale. In the supercell, the DFT code's search for a lower state of the electrons was off. Satellites, vibrations and surfaces are left out.", "The remaining notes are on the crystal's structure and ground state.", "In a wide-gap oxide of Ti, V, Nb, Ta, Mo or W, the gap in r²SCAN is typically 0 to 15% below the measured edge of absorption, by our tests."], "structure": {"cell": {"a": 11.044, "b": 7.639, "c": 5.625}, "sites": [["Sr", "4c", 0.0395, 0.25, 0.0378], ["Ta", "8d", 0.1425, 0.5043, 0.5355], ["O", "4c", 0.1459, 0.25, 0.4699], ["O", "4c", 0.3702, 0.25, 0.1384], ["O", "8d", 0.0242, 0.5336, 0.2819], ["O", "8d", 0.2135, 0.0488, 0.859]], "relaxed_in": "r²SCAN", "starting_structure": "a measured one from the Crystallography Open Database"}, "values": {"binding_energy_from_the_valence_band_top_eV": 22.49, "counted_from": "the valence band's top"}, "ground_state": {"method": "r²SCAN", "program": "dft", "energy_above_hull_meV_per_atom": 0, "magnetic_order": "none"}, "notes_on_the_results": {"notes": ["The same calculation in plain r²SCAN gives 23.61 eV. Part of that difference is the core's own, and alike in all of the element's crystals."]}, "run_times": {"this_property": ["HSE06 single point (36 atoms, 16 k-points): 1.8 min on 16 vCPUs (AMD EPYC).", "r²SCAN DFPT permittivity and Born charges with their ground state (36 atoms, 24 k-points, 96-point k-mesh for the field's response in a reduced basis): 3.8 min on 16 vCPUs (AMD EPYC).", "pydefect, image-charge correction: 2 s on 4 vCPUs (AMD EPYC).", "HSE06 ΔSCF core-level binding energy from a ground state and a spin-polarised core-hole run (72 atoms, 8 k-points): 35 min on 32 vCPUs (Intel Xeon).", "r²SCAN single point (36 atoms, 16 k-points): 9 s on 4 vCPUs (AMD EPYC).", "r²SCAN ΔSCF core-level binding energy from a ground state and a spin-polarised core-hole run (72 atoms, 8 k-points): 2.1 min on 16 vCPUs (AMD EPYC).", "Together these used 21 vCPU-hours."]}}